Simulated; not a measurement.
{"formula": "TlPuVO6", "space_group": "C2", "property": "magnetic ground state among collinear orders", "method": {"name": "r²SCAN", "program": "dft", "known_error": "On compounds of Ce, Yb and the actinides in our tests, it told rightly whether a magnet has a net moment or is an antiferromagnet in 29 of 41, and gave moments to 30 of 43 that have no magnetic order."}, "notes": ["The moments are spins alone, and a site's is that within a sphere whose radius is about 0.4 of its atom's shortest bond.", "A label such as O2 counts that element's sites, in the structure's order.", "The values with spin–orbit coupling rest on a further run, with no atom moved and the spins started along c. All the others leave it out. A small change in an actinide's spin doesn't show that the coupling matters little.", "A partly filled 5f shell has several states in r²SCAN, and a calculation can end in one that is up to 0.1 eV per atom above the lowest, with another gap and another ranking of the magnetic orders.", "The moments on plutonium are the spins alone, without the orbital moment, which opposes the spin and is usually as large or larger. The real moments on plutonium, and their order, may be quite different, or they may vanish.", "r²SCAN puts the filled 5f levels of plutonium too high and the empty ones too low, so the real gap may be much wider than r²SCAN's, as it was by 1.5 to 2 eV in our tests of three dioxides."], "caution": "Some of these results are doubtful; see the notes after them.", "values": {"magnetic_order": "ferromagnetic", "kind_of_order_is_decided_in_this_method": false, "net_moment_μB_per_formula_unit": 2.0, "magnetisation_T": 0.14, "site_moments_μB": {"Pu": 1.64, "O2": -0.1}, "with_spin_orbit": {"sizes_of_spin_moments_μB": {"Pu": 1.53}, "net_spin_moment_μB_per_formula_unit": 1.88}, "without_it_on_the_same_k_points": {"sizes_of_spin_moments_μB": {"Pu": 1.64}, "net_spin_moment_μB_per_formula_unit": 2.0}, "list_of_orders": [{"order": "spins opposed in none of the Pu–Pu pairs at 5.01 Å, none at 5.89 Å and all at 6.13 Å", "energy_meV_per_magnetic_atom": -0.2}, {"order": "spins opposed in none of the Pu–Pu pairs at 5.01 Å, all at 5.89 Å and none at 6.13 Å", "energy_meV_per_magnetic_atom": -0.1}, {"order": "spins opposed in none of the Pu–Pu pairs at 5.01 Å, all at 5.89 Å and all at 6.13 Å", "energy_meV_per_magnetic_atom": -0.1}, {"order": "spins opposed in all of the Pu–Pu pairs at 5.01 Å, none at 5.89 Å and half at 6.13 Å", "energy_meV_per_magnetic_atom": 0.0}, {"order": "parallel spins", "energy_meV_per_magnetic_atom": 0}]}, "structure": {"cell": {"a": 5.014, "b": 11.19, "c": 5.894, "beta": 95.98}, "sites": [["Tl", "2a", 0, 0, 0], ["Pu", "2b", 0, 0.7162, 0.5], ["V", "2b", 0, 0.4383, 0.5], ["O", "4c", 0.1413, 0.5387, 0.3325], ["O", "4c", 0.2486, 0.7175, 0.7338], ["O", "4c", 0.248, 0.8565, 0.3473]], "relaxed_in": "r²SCAN", "starting_structure": "a calculated one from the Alexandria database"}, "ground_state": {"method": "r²SCAN", "program": "dft", "energy_above_hull_meV_per_atom": 38}, "notes_on_the_results": {"notes": ["By their coarse meshes of k-points, the list's energies can be several meV off.", "The lowest orders that were compared lie within 1 meV per magnetic atom of each other, so in this method the crystal would order only below about 10 K, if at all, unless other pairs of spins couple more strongly.", "The magnetic order is undecided, since the lowest states are too close to rank with confidence. One of them has opposed spins and no net moment, and the values are for another.", "No state is clearly lower than this one, of those found from seven collinear starts. The list's distances and energies, per Pu, are from rougher runs with fewer k-points, on the structure relaxed from parallel spins. With the full k-points, and relaxed only where that promised a gain, the best other state lies 0.1 meV per Pu lower. That is so slight that parallel spins are shown by convention. In the rougher runs, an opposed order at 0.0 meV per Pu has a gap in r²SCAN that is 0.07 eV wider than parallel spins'. The list leaves out further states, from 0.0 up."]}}